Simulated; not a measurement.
{"formula": "HgCd7Te8", "space_group": "F-43m", "property": "point defect", "of": {"defect": "In on Cd's site", "site": ["Cd", "24g", 0.0003, 0.25, 0.25]}, "method": {"name": "HSE06 supercell at one k-point, with the atoms relaxed from where r²SCAN+rVV10 left them after a search in PBEsol, and corrected for its size, with r²SCAN+rVV10's changes of energy in a larger supercell of 128 atoms", "program": "VASP 6.6.1, with our DFT code for the band gap and the permittivities, and pydefect 0.10.1 for the correction", "known_error": "Twenty donors' levels were 0.13 eV from measured ones on average, but the eight deeper than 0.1 eV were 0.3 off and the worst 1.2; those tests had no larger supercell and no relaxation in the hybrid."}, "notes": ["Only the nearest neighbours are listed, so longer bonds may be left out. An element's sites are numbered in the order in which the structure lists them.", "A shallow level's depth isn't the hybrid's own, since the model takes its mass and permittivity from the study in r²SCAN.", "The remaining notes are on the crystal's structure and ground state.", "Without spin–orbit coupling, a narrow gap in r²SCAN+rVV10 of a compound of Sb, Te, Hg or Tl can be too wide as well as too narrow.", "With spin–orbit coupling a gap in r²SCAN+rVV10 is usually too narrow, so it needn't be nearer the real one than the gap without."], "caution": "The crystal's structure or ground state is in some doubt; see the notes after the results.", "values": {"host_band_gap_eV": 1.28, "stable_charges": [1, 0], "transition_levels": [{"charges": "+1/0", "above_valence_band_eV": 1.28, "below_conduction_band_eV": 0.0, "kind": "shallow donor"}]}, "structure": {"cell": {"a": 13.037}, "sites": [["Hg", "4a", 0, 0, 0], ["Cd", "4b", 0.5, 0.5, 0.5], ["Cd", "24g", 0.0003, 0.25, 0.25], ["Te", "16e", 0.375, 0.375, 0.375], ["Te", "16e", 0.8747, 0.8747, 0.8747]], "relaxed_in": "r²SCAN+rVV10", "starting_structure": "an ordered model of a disordered alloy, made by putting other elements into a structure from the Materials Project or the Crystallography Open Database and relaxing it with the learned potential PET-OMat"}, "ground_state": {"method": "r²SCAN+rVV10", "program": "our DFT code", "energy_above_hull_meV_per_atom": 2, "magnetic_order": "none"}, "notes_on_the_results": {"notes": ["Charges from +1 to −1 were calculated, in a supercell of 64 atoms whose images lie 13.0 Å apart. There, at one mean-value k-point, away from Γ, VASP relaxed 25 defect structures with PBEsol, and then, with r²SCAN+rVV10, the best at each charge that the defect held. A relaxation stops, often at its first step in the second functional, once it is predicted to gain under 4 meV more in the first or 8 meV in the second, and that gain is counted. One that runs out of steps may have up to 50 meV left. The size correction (after Kumagai and Oba) uses a static permittivity of 11.7. Each of two sites of Cd had its own search through the charges. The numbers here are for the site Cd2, on which the defect costs least in r²SCAN+rVV10, to within 0.05 eV, at a charge of +1.", "VASP then relaxed the perfect cell and three of the defect's structures in HSE06, on the same lattice but without dispersion forces. The perfect cell's atoms moved by up to 0.01 Å, which gained 0.01 eV, and the defect's structures were given the same moves beforehand. The valence-band top is the perfect cell's highest level, moved by r²SCAN's step from its k-point to the true top, and the gap of 1.3 eV is HSE06's by our DFT code. These values leave out spin–orbit coupling, which narrows the ground state's gap by 0.25 eV.", "With r²SCAN+rVV10, VASP also relaxed the states that are stable or nearly so in a larger supercell, of 128 atoms whose images lie 18.4 Å apart, and corrected them likewise. That changed their energies by +0.01 eV at +1. HSE06 wasn't run in that cell, and its energies at those charges are given the same changes.", "As the Fermi level rises through the gap, the defect's charge goes from +1 to 0. (+1/0) is shallow: no deeper state of its electron was found, and a hydrogen-like model with a calculated band mass of 0.097 free-electron masses binds it by under 0.01 eV. No negative state was found to be stable in the gap.", "Counting from the valence-band top, the study from r²SCAN+rVV10's energies, in the same gap, has (+1/0) shallow, under 0.01 eV from the conduction-band bottom by a hydrogen-like model.", "At a charge of +1, it has 4 Te at 2.81 Å, where Cd had 4 Te at 2.82 Å.", "The defect's own relaxation in HSE06 gained 0.01 eV at +1, 0.01 eV at 0 and 0.02 eV at −1.", "At a charge of −1 the extra electrons spread widely from each of the search's usual starting structures that settled in PBEsol, whose conduction band lies too low. So four distorted starting structures were relaxed again at a k-point where that band lies 0.61 eV higher. The lowest structure that kept those electrons localised was relaxed in r²SCAN+rVV10 at the usual k-point, and kept them there too.", "The levels on the other site are only for information, and are from r²SCAN+rVV10's energies in the first supercell, counted from HSE06's valence-band top. On Cd1 it costs 0.03 eV more in mid-gap, and has (+1/0) shallow, under 0.01 eV from the conduction-band bottom by a hydrogen-like model.", "The remaining notes are on the crystal's structure and ground state.", "The ground state's band edges weren't searched for again with spin–orbit coupling, so its gap with that may be too wide."]}, "run_times": {"this_property": ["Our DFT code, r²SCAN single point, 2 runs (16 atoms): 5 s (16 k-points) and 16 s (4×4×4 k-mesh) on 4 vCPUs (AMD EPYC).", "Our DFT code, r²SCAN single point with band energies (16 atoms, 4×4×4 k-mesh, bands at 20 k-points): 15 s on 16 vCPUs (AMD EPYC).", "Our DFT code, r²SCAN single point with band energies, 2 runs (16 atoms, 4×4×4 k-mesh): 23 s (bands at 2 k-points) and 26 s (bands at 4 k-points) on 4 vCPUs (AMD EPYC).", "Our DFT code, HSE06 single point with band energies (16 atoms, 3×3×3 k-mesh, bands at 1 k-point): 93 s on 16 vCPUs (AMD EPYC).", "Our DFT code, r²SCAN DFPT Γ-point phonons, permittivity and Born charges with their ground state (16 atoms, 4×4×4 k-mesh, further k-points of its own for the field's response): 3.0 min on 16 vCPUs (AMD EPYC).", "pydefect, finite-size charge corrections, 28 runs: 2 to 4 s each on 4 vCPUs, summing to 74 s.", "Its runs, timed or not, include those on the perfect crystal, and the semilocal search for the defect's structures."]}}